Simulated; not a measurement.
{"formula": "Sc3IrO7", "space_group": "C222_1", "property": "effective masses", "method": {"name": "r²SCAN without spin–orbit coupling or phonons, as the bare bands' conductivity masses, averaged over each edge's carriers at 300 K", "program": "The DFT code and BoltzTraP2 26.3.1", "known_error": "We have no test on magnets or on bands as narrow as its electrons' and holes', whose masses depend strongly on the functional, and whose real carriers often hop as small polarons."}, "notes": ["A carrier's mass is the harmonic mean over directions.", "The distance to the next band is the least at one k-point, among the states within 0.1 eV of the edge.", "Spin–orbit coupling on its heavy atoms can change the masses markedly.", "The moments are held in their order, which a real crystal may have lost at 300 K. Another order, even of nearly the same energy, can halve or double a heavy mass.", "The remaining notes are on the crystal's structure and ground state.", "The ground state's band edges weren't searched for again with spin–orbit coupling, so its gap with that may be too wide. The ground state's two gaps alone don't show whether spin–orbit coupling has inverted the bands.", "The magnetic orders were compared without spin–orbit coupling, which is strong on Ir, and can change which is lowest.", "r²SCAN can choose the wrong magnetic order, or give one to a crystal that really has none."], "caution": "Some of these results are doubtful; see the notes after them.", "values": {"electron_mass_mₑ": 3.1, "electron_masses_by_direction_mₑ": {"along c": 2.4, "along b": 2.5, "along a": 6.2}, "electron_density_of_states_mass_mₑ": 5.7, "effective_density_of_conduction_states_at_300_K_per_cm3": 3.4e+20, "distance_to_the_next_conduction_band_of_its_spin_eV": 0.0, "hole_mass_mₑ": 3.4, "hole_masses_by_direction_mₑ": {"along b": 2.4, "along a": 3.7, "along c": 5.0}, "hole_density_of_states_mass_mₑ": 4.8, "effective_density_of_valence_states_at_300_K_per_cm3": 2.6e+20, "distance_to_the_next_valence_band_of_its_spin_eV": 0.0}, "structure": {"cell": {"a": 7.155, "b": 9.945, "c": 6.954}, "sites": [["Sc", "4a", 0.034, 0, 0], ["Sc", "8c", 0.2325, 0.2648, 0.7546], ["Ir", "4a", 0.5014, 0, 0], ["O", "4b", 0, 0.1316, 0.25], ["O", "4b", 0, 0.5849, 0.25], ["O", "4b", 0, 0.8605, 0.25], ["O", "8c", 0.1943, 0.3695, 0.0352], ["O", "8c", 0.2104, 0.3756, 0.4725]], "relaxed_in": "r²SCAN", "starting_structure": "a calculated one from the Alexandria database"}, "ground_state": {"method": "r²SCAN", "program": "dft", "energy_above_hull_meV_per_atom": 62, "magnetic_order": "antiferromagnetic"}, "notes_on_the_results": {"notes": ["The gap of these bands, 0.43 eV, is well under HSE06's, 1.61, but HSE06 can overstate the gaps of such compounds, so either may be the nearer.", "The real crystal may be a metal, without these band edges.", "The magnetic cell is twice as large as the crystal's primitive cell. That folds the bands, so the next band can be the same one, brought from another wavevector.", "The remaining notes are on the crystal's structure and ground state.", "Without a U, the gap in r²SCAN of a compound with moments on an open d shell can be several times too narrow.", "By the formula's charges, its Ir has four 5d electrons, and in an octahedron spin–orbit coupling usually leaves such an ion with no moment (J = 0). So the real crystal may well have no moments on Ir, and no order of them. In our tests K₂OsBr₆ and Ba₂YIrO₆ kept their moments even with the coupling, though both are really non-magnetic (Warzanowski et al., doi:10.1103/PhysRevB.108.125120, 2023; and Hammerath et al., arXiv:1707.06027, 2017)."]}, "run_times": {"this_property": ["r²SCAN single point with band energies, 9 runs (44 atoms, 90 k-points, spin-polarised): from 39 s (bands at 2 k-points) to 4.2 min (bands at 249 k-points) on 16 vCPUs (AMD EPYC), summing to 26 min.", "BoltzTraP2, band interpolation and Boltzmann transport (44 atoms, 20 bands, 587 irreducible k-points): 17 s on 4 vCPUs (Intel Xeon).", "Together these used 6.9 vCPU-hours."]}}